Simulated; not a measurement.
{"formula": "AlPaVO6", "space_group": "P312", "property": "relaxed structure and formation energy", "method": {"name": "r²SCAN", "program": "dft", "known_error": "On compounds of Pa to Cm in our tests, with or without rVV10, it missed over 50 measured formation enthalpies by 0.07 to 0.08 eV per atom and 147 volumes by 2.2% on average. Its competing phases and elements may have used any of our builds. Put on one zero, their energies agreed within 0.13 meV per atom in nine of ten, but about one magnetic run in fifty ended in another state."}, "notes": ["A learned potential took the relaxation's first steps, and DFT finished it. No distortion of lower symmetry was looked for, except any that an order of spins or orbitals brings, so the crystal may be unstable against one.", "The values with spin–orbit coupling rest on a further run, with no atom moved and the spins started along c. All the others leave it out. With Pa to Cm we haven't tested the coupling's effect on the formation energy against measurement, and it can differ much between functionals and between programs.", "The hull is built from a list of measured and predicted phases of these elements, in the same method. Most of those were relaxed by a learned potential and then loosely by DFT, which in a few left the potential's cell as it was.", "In our tests the cohesive energies of 22 transition metals missed by 0.4 eV per atom on average, and a compound carries its elements' errors in proportion.", "In our tests the cohesive energies of Th to Cm missed by up to 1 eV per atom.", "The formation energy is relative to fcc Al, tetragonal Pa, bcc V and O₂ molecules.", "Our list of phases has no other structure of this formula, so none was compared.", "Few compounds of Pa have been made, so a missing competing phase is likelier than usual.", "Protactinium has no stable isotope, so this crystal is radioactive.", "r²SCAN can choose the wrong magnetic order, or give one to a crystal that really has none."], "caution": "Some of these results are doubtful; see the notes after them.", "values": {"formation_energy_eV_per_atom": -3.268, "energy_above_hull_meV_per_atom": 26, "cohesive_energy_eV_per_atom": 6.79, "band_gap_eV": 0.63, "density_g_per_cm3": 6.67, "volume_Å3_per_atom": 11.2, "magnetic_order": "ferromagnetic", "kind_of_order_is_decided_in_this_method": false, "net_moment_μB_per_formula_unit": 1.0, "formation_energy_with_spin_orbit_eV_per_atom": -3.281, "band_gap_with_spin_orbit_eV": 0.63, "dimensions_of_bonding": 3, "is_polar": false, "nearest_neighbours_Å": {"Al–O": 1.9, "V–O": 1.93, "Pa–O": 2.2}, "neighbours": {"Al": "6 O at 1.90 Å [AlO₆ octahedron, angles 84 to 92°]", "Pa": "6 O at 2.20 Å [PaO₆ octahedron]", "V": "6 O at 1.93 Å [VO₆ octahedron, angles 83 to 93°]", "O": "1 Al at 1.90 Å, 1 V at 1.93 Å (Al–O–V 97°) and 1 Pa at 2.20 Å"}, "shortest_distances_of_other_pairs_Å": {"Al–V": 2.86, "Al–Pa": 3.72, "Pa–V": 3.72}, "lowest_mixture_of_other_formulas": [{"formula": "Pa2O5", "space_group": "R-3m", "share_of_atoms": 0.389, "formation_energy_eV_per_atom": -3.848, "structure_is_from": "our own calculations"}, {"formula": "VO2", "space_group": "C2/m", "share_of_atoms": 0.333, "formation_energy_eV_per_atom": -2.638, "structure_is_from": "our own calculations"}, {"formula": "Al2O3", "space_group": "R-3c", "share_of_atoms": 0.278, "formation_energy_eV_per_atom": -3.308, "structure_is_from": "the Materials Project"}], "energy_above_that_mixture_meV_per_atom": 26}, "structure": {"cell": {"a": 4.945, "c": 4.759}, "sites": [["Al", "1a", 0, 0, 0], ["Pa", "1d", "1/3", "2/3", 0.5], ["V", "1e", "2/3", "1/3", 0], ["O", "6l", 0.3289, 0.0207, 0.2215]], "relaxed_in": "r²SCAN", "before_relaxation": {"source": "a calculated one from the Alexandria database", "space_group": "P312", "cell": {"a": 4.996, "c": 4.794}, "sites": [["Al", "1a", 0, 0, 0], ["Pa", "1d", "1/3", "2/3", 0.5], ["V", "1e", "2/3", "1/3", 0], ["O", "6l", 0.328, 0.0172, 0.2228]]}}, "notes_on_the_results": {"notes": ["Opposed spins lay about as low or lower in the rougher runs, and that order may not have been relaxed in the structure by which parallel spins then gained, so the kind of order isn't decided.", "Through its 6 O, Al shares edges with 3 V, and corners with 6 Pa. Through its 6 O, Pa shares corners with 6 Al and 6 V. Through its 6 O, V shares edges with 3 Al, and corners with 6 Pa.", "A distortion to a lower symmetry strains the crystal by up to 0.7% and shifts atoms by up to 0.08 Å, which is averaged out in the structure that is given. Before that averaging, half of V has 6 O at 1.85 to 2.01 Å and half has 6 O at 1.86 to 2.02 Å.", "Whether the band gap is direct is left open, since the calculated cell, of 36 atoms, is nearly 4 copies of a smaller one, whose bands it folds together.", "Spin–orbit coupling changes the gap by at most a third, and on average narrows the direct gaps by under a third of the least one, so the bands are taken not to be inverted by it.", "Without a U, the gap in r²SCAN of a compound with moments on an open d shell can be several times too narrow."]}, "run_times": {"relaxation_and_ground_state": ["The learned potential PET-OMat, first guess at the structure, which DFT may not use (9 atoms): 9 s on 4 vCPUs (AMD EPYC).", "r²SCAN single point, 6 runs (spin-polarised): from 17 s (18 atoms, 108 k-points, light settings) to 60 s (9 atoms, 384 k-points, light settings) on 4 vCPUs (Intel Xeon), summing to 3.4 min.", "r²SCAN single point (9 atoms, 1,100 k-points, spin-polarised): 37 s on 16 vCPUs (Intel Xeon).", "r²SCAN relaxation (9 atoms, 8×8×8 k-mesh, spin-polarised, 5 steps): 67 s on 16 vCPUs (Intel Xeon).", "r²SCAN single point, 3 runs (9 atoms, light settings): from 17 s to 35 s (both of those: 150 k-points, spin-polarised) on 4 vCPUs (Intel Xeon), summing to 70 s.", "r²SCAN single point, 10 runs (spin-polarised): from 12 s (18 atoms, 108 k-points, light settings) to 2.2 min (36 atoms, 128 k-points) on 16 vCPUs, summing to 11 min.", "r²SCAN relaxation, 5 runs (spin-polarised): from 30 s (18 atoms, 96 k-points, 10 steps) to 3.3 min (36 atoms, 48 k-points, 12 steps) on 16 vCPUs, summing to 9.8 min.", "r²SCAN single point with band energies, 4 runs (36 atoms, spin-polarised): from 48 s (30 k-points, bands at 20 k-points) to 3.4 min (128 k-points, bands at 37 k-points) on 16 vCPUs, summing to 7.9 min.", "r²SCAN+SOC single point with band energies, 2 runs (36 atoms, 30 k-points): 3.2 min (with a search for the band edges over many further k-points) and 5.3 min (bands at 20 k-points) on 16 vCPUs (Intel Xeon).", "Together these used 11 vCPU-hours."]}}